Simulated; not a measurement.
{"formula": "C24H24Cl6Cu2N4O8", "space_group": "P-1", "property": "orbital make-up of the electronic states", "method": {"name": "r²SCAN+rVV10, with Löwdin's projections of the states", "program": "our DFT code", "known_error": "In our tests on 61 crystals, our DFT code and VASP agreed within 0.05 eV on a centre and 1 point on a share nine times in ten, but another choice of orbitals often changes a share by 10 to 60% of itself, and typically moves a centre by 0.1 eV, or by 0.3 for an early metal's d and 0.7 for a metal's p."}, "notes": ["Our DFT code projects the states on free atoms' orbitals, made orthogonal by Löwdin's method, and our own script averages over energy, so counts and shares are approximate.", "A shell's centre is the mean energy of the middle 80% of its filled states, over all its element's atoms, and its marks are the means around their 10% and 90% points. Its count includes its share of the bonds, so a formally empty shell has one too.", "What a shell has below the lowest energy that is counted, as in the 2s bands of N, O and F, is left out, so its count can be short.", "Energies are from the valence-band top, and states are counted down to −12 eV. A shell may have gaps between its marks, so its centre is a mean and needn't be a level. Weight in a distant band can pull a mark far out, and the centre too.", "The shares of the highest filled and the lowest empty state are means over any states that are degenerate with them. Those within 0.3 eV can differ, since a flatter band nearby can outweigh that state.", "The rest of the states lies in shells that aren't named, such as most elements' outer s, or in no orbital, as between the atoms. Most metals' empty p shells aren't projected on, so their neighbours' counts and shares take in part of that weight.", "The remaining notes are on the crystal's structure and ground state.", "Without a U, the gap in r²SCAN+rVV10 of a compound with moments on an open d shell can be several times too narrow.", "r²SCAN+rVV10 can choose the wrong magnetic order, or give one to a crystal that really has none."], "structure": {"cell": {"a": 7.467, "b": 7.776, "c": 13.638, "alpha": 103.65, "beta": 103.55, "gamma": 89.07}, "sites": [["N", "2i", 0.1182, 0.2871, 0.2108], ["N", "2i", 0.1284, 0.2898, 0.3098], ["H", "2i", -0.0033, 0.7503, 0.5793], ["H", "2i", 0.0358, 0.7703, 0.9383], ["H", "2i", 0.0829, 0.3823, 0.6714], ["H", "2i", 0.0987, 0.9294, 0.437], ["H", "2i", 0.1853, 0.053, 0.025], ["H", "2i", 0.211, 1.0183, 0.5705], ["H", "2i", 0.2716, 0.2576, 0.7163], ["H", "2i", 0.2666, 0.4808, 0.7809], ["H", "2i", 0.2939, 0.8775, 0.7077], ["H", "2i", 0.2619, 0.575, 0.2238], ["H", "2i", 0.317, 0.0437, 0.4727], ["H", "2i", 0.4499, 0.1894, 0.1647], ["Cu", "2i", 0.3748, 0.4165, 0.4234], ["C", "2i", 0.0164, 0.7648, 0.6622], ["C", "2i", 0.0342, 0.778, 0.8597], ["C", "2i", 0.1788, 0.8344, 0.7332], ["C", "2i", 0.1886, 0.8469, 0.8375], ["C", "2i", 0.231, 0.3886, 0.705], ["C", "2i", 0.2302, 0.9535, 0.4938], ["C", "2i", 0.2519, 0.6753, 0.1793], ["C", "2i", 0.3235, 0.0287, 0.0144], ["C", "2i", 0.3271, 0.7839, 0.4968], ["C", "2i", 0.3351, 0.4364, 0.6325], ["C", "2i", 0.3487, 0.9244, 0.9203], ["C", "2i", 0.4727, 0.1044, 0.0936], ["O", "2i", 0.2585, 0.6467, 0.4288], ["O", "2i", 0.2656, 0.3806, 0.5364], ["O", "2i", 0.473, 0.7912, 0.5678], ["O", "2i", 0.4853, 0.5264, 0.6719], ["Cl", "2i", 0.0146, 0.7021, 0.1263], ["Cl", "2i", 0.3666, 0.5982, 0.078], ["Cl", "2i", 0.3555, 0.8763, 0.2628]], "relaxed_in": "r²SCAN+rVV10", "starting_structure": "a measured one from the Crystallography Open Database"}, "values": {"filled_shells": {"N 2p": {"electrons_per_atom": 3.1, "centre_eV": -4.44, "lower_mark_eV": -8.5, "upper_mark_eV": -1.3}, "H 1s": {"electrons_per_atom": 0.6, "centre_eV": -6.01, "lower_mark_eV": -9.4, "upper_mark_eV": -3.6}, "Cu 3d": {"electrons_per_atom": 9.2, "centre_eV": -2.29, "lower_mark_eV": -4.6, "upper_mark_eV": -0.6}, "C 2p": {"electrons_per_atom": 2.6, "centre_eV": -5.7, "lower_mark_eV": -9.0, "upper_mark_eV": -2.4}, "O 2p": {"electrons_per_atom": 4.7, "centre_eV": -4.34, "lower_mark_eV": -8.3, "upper_mark_eV": -1.5}, "Cl 3p": {"electrons_per_atom": 5.1, "centre_eV": -3.78, "lower_mark_eV": -7.3, "upper_mark_eV": -2.4}}, "shares_within_0.3_eV_of_the_valence_band_top_percent": {"Cu 3d": 61, "N 2p": 16, "O 2p": 9, "C 2p": 4, "H 1s": 1, "the rest": 9}, "shares_within_0.3_eV_of_the_conduction_band_bottom_percent": {"Cu 3d": 61, "O 2p": 30, "C 2p": 4, "H 1s": 1, "the rest": 5}, "shares_of_the_highest_filled_state_percent": {"Cu 3d": 60, "N 2p": 16, "O 2p": 9, "C 2p": 4, "H 1s": 1, "the rest": 10}, "shares_of_the_lowest_empty_state_percent": {"Cu 3d": 62, "O 2p": 29, "C 2p": 3, "H 1s": 1, "the rest": 5}}, "ground_state": {"method": "r²SCAN+rVV10", "program": "our DFT code", "energy_above_hull_meV_per_atom": 301, "magnetic_order": "antiferromagnetic"}, "notes_on_the_results": {"notes": ["The remaining notes are on the crystal's structure and ground state.", "Its volume ends 6% smaller than in the measured structure from which it began. The calculation leaves out thermal and zero-point expansion."]}, "run_times": {"this_property": ["Our DFT code, r²SCAN+rVV10 single point with density of states (68 atoms, 48 k-points, 320-point k-mesh for the density of states, spin-polarised): 19 min on 16 vCPUs (AMD EPYC)."]}}